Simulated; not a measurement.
{"material": "Pb(111) on S-ended Ti₂SC(0001) (211 MAX structure)", "family": "metal films on conducting carbides and nitrides", "design": {"metal": "Pb(111)", "substrate": "Ti2SC(0001):S"}, "interface": "Pb(111) on S-ended Ti₂SC(0001) (211 MAX structure)", "metal_structure": "fcc", "model": "A clean film on a clean face, at 0 K. It is strained to a common cell with at least six of its atoms to a layer, and never to a smaller one or a multiple of that, even where the two lattices match, so it usually meets the face at many different sites. The work of adhesion is the work to part them, or twice the metal's surface energy if that is less. The contact angle follows from it by the Young–Dupré equation.", "method": "r²SCAN+rVV10 with PAW at 450 eV, in the DFT code. The learned potential PET-MAD searched for the face's reconstruction and the film's placing, and DFT relaxed the lowest that it found, with the ceramic's lower half held and the film's outer layers rigid. There is no dipole correction. Each material's crystal and surface energy, and an insulator's band edges, were calculated once beforehand, and aren't among this design's timed runs.", "check_against_measurements": {"summary": "The work of adhesion was compared with published wetting, mostly read at second hand (Samsonov 1980, Xiao 1996, Nicholas 1998, Frage 2002, and others). Nearly all is of liquid drops, whose works were divided by 0.78, the median ratio of the liquids' measured tensions to the calculated surface energies. Only six pairs on these crystals were scored, too few for a verdict. Changes between Ag, Cu, Co and Ni on TiN were 0.89 J/m² off, against 1.68 for predicting none. The one change of substrate was 2.7 J/m² off, against a single doubtful angle for Co on ZrN, so the least change is supported only for a change of metal. On TiN and TiC, Ag, Cu, Co and Sn came out 0.5 to 1.2 J/m² too high. Pairs that reacted in the laboratory or were disputed were left out, though some are allowed here, such as Co on TiC. The angle was not scored, and the height is unchecked. Those six are all on the rock salt structure. Two that were found later, Cu on Mo₂C and Ag on Ti₂SnC, were missed by 0.1 and 0.2 J/m². The second was calculated to wet fully, so its value is just twice silver's surface energy. The other structures are unchecked, as are films of Sb, Bi and compounds.", "properties": {"work of adhesion": {"bar": "missed, with an error in a change of 1.30 J/m² where at most 0.45 was allowed, on 4 independent changes where 8 were needed", "least_change_taken_as_resolved": "1.5 J/m²"}}}, "known_limit": "The work to part is the strained film's, while the metal's surface energy is the unstrained one. The contact angle, the cap on the work of adhesion and any interface energy therefore mix the two, and may be biased where the strain changes the film's area by over 5%, as it does in this cell. The size of that bias wasn't calculated.", "warnings": ["This face's ending names its highest atoms, or an ionic crystal's highest cation, which needn't make up its whole outer plane."], "work_of_adhesion_J_per_m2": 0.93, "work_to_part_J_per_m2": 1.08, "work_to_part_before_sides_relax_J_per_m2": 1.24, "work_to_part_by_PET_MAD_J_per_m2": 0.59, "given_back_as_sides_relax_J_per_m2": {"film": 0.12, "ceramic": 0.04}, "contact_angle_degrees": 0, "metal_surface_energy_J_per_m2": 0.47, "ceramic_surface_energy_mean_of_both_faces_J_per_m2": 2.76, "first_layer_above_highest_ceramic_atom_angstrom": 2.63, "first_layer_to_nearest_ceramic_atom": {"Pb–S": {"least_angstrom": 2.8, "mean_angstrom": 2.87, "film_atoms": 7, "film_atoms_near_the_least": 7, "near_means_within_angstrom": 0.35}, "Pb–Ti": {"least_angstrom": 3.93, "mean_angstrom": 4.36, "film_atoms": 7, "film_atoms_near_the_least": 1, "near_means_within_angstrom": 0.35}, "Pb–C": {"least_angstrom": 5.38, "mean_angstrom": 5.55, "film_atoms": 7, "film_atoms_near_the_least": 7, "near_means_within_angstrom": 0.35}}, "in_the_top_angstrom_of_a_cell_of_the_bare_face": "1 S", "area_angstrom2": 79.6, "film_principal_strains": [0.0343, 0.0343], "angle_as_laid_between_film_shortest_in_plane_bond_and_face_shortest_repeat_degrees": 19.1, "k_mesh": [3, 3, 1], "crystals": ["Ti₂SC is indexed in P63/mmc, with a = 3.195 Å, c = 11.201 Å, as DFT relaxed it. It started from the Crystallography Open Database's entry 9008971, which PET-MAD relaxed first."], "structure_relaxed_by_PET_MAD": {"cell_angstrom": [[-4.793, -8.302, 0.0], [9.586, 0.0, 0.0], [0.0, 0.0, 31.72]], "elements": ["S", "S", "S", "S", "S", "S", "S", "S", "S", "Ti", "Ti", "Ti", "Ti", "Ti", "Ti", "Ti", "Ti", "Ti", "C", "C", "C", "C", "C", "C", "C", "C", "C", "Ti", "Ti", "Ti", "Ti", "Ti", "Ti", "Ti", "Ti", "Ti", "S", "S", "S", "S", "S", "S", "S", "S", "S", "Ti", "Ti", "Ti", "Ti", "Ti", "Ti", "Ti", "Ti", "Ti", "C", "C", "C", "C", "C", "C", "C", "C", "C", "Ti", "Ti", "Ti", "Ti", "Ti", "Ti", "Ti", "Ti", "Ti", "Pb", "Pb", "Pb", "Pb", "Pb", "Pb", "Pb", "Pb", "Pb", "Pb", "Pb", "Pb", "Pb", "Pb", "Pb", "Pb", "Pb", "Pb", "Pb", "Pb", "Pb", "Pb", "Pb", "Pb", "Pb", "Pb", "Pb", "Pb"], "positions_angstrom": [[7.99, -0.929, 14.942], [1.603, -0.92, 14.93], [4.794, -0.928, 14.926], [6.391, -3.692, 14.93], [0.0, -3.692, 14.935], [3.191, -3.688, 14.926], [4.793, -6.454, 14.946], [-1.596, -6.454, 14.935], [1.593, -6.459, 14.944], [6.397, -1.846, 13.392], [0.003, -1.842, 13.395], [3.196, -1.844, 13.387], [4.789, -4.617, 13.393], [-1.595, -4.612, 13.395], [1.594, -4.617, 13.395], [3.197, -7.383, 13.397], [-3.199, -7.373, 13.396], [0.003, -7.381, 13.395], [9.587, 0.0, 12.173], [3.198, 0.002, 12.17], [6.394, 0.001, 12.172], [7.991, -2.767, 12.168], [1.598, -2.767, 12.17], [4.796, -2.769, 12.17], [6.392, -5.535, 12.169], [0.002, -5.535, 12.168], [3.198, -5.536, 12.172], [7.99, -0.921, 11.065], [1.599, -0.92, 11.066], [4.795, -0.921, 11.066], [6.391, -3.689, 11.066], [0.002, -3.688, 11.066], [3.196, -3.688, 11.066], [4.794, -6.456, 11.065], [-1.596, -6.456, 11.066], [1.6, -6.456, 11.066], [6.391, -1.845, 9.363], [0.0, -1.845, 9.363], [3.196, -1.845, 9.363], [4.793, -4.612, 9.363], [-1.598, -4.612, 9.363], [1.598, -4.612, 9.363], [3.196, -7.38, 9.363], [-3.195, -7.38, 9.363], [0.0, -7.38, 9.363], [7.989, -0.922, 7.686], [1.598, -0.922, 7.686], [4.793, -0.922, 7.686], [6.391, -3.69, 7.686], [0.0, -3.69, 7.686], [3.196, -3.69, 7.686], [4.793, -6.457, 7.686], [-1.598, -6.457, 7.686], [1.598, -6.457, 7.686], [4.793, -8.302, 6.503], [-1.598, -8.302, 6.503], [1.598, -8.302, 6.503], [7.989, -2.767, 6.503], [1.598, -2.767, 6.503], [4.793, -2.767, 6.503], [6.391, -5.534, 6.503], [0.0, -5.534, 6.503], [3.195, -5.534, 6.503], [6.39, -1.844, 5.5], [-0.0, -1.844, 5.5], [3.195, -1.844, 5.5], [4.793, -4.612, 5.5], [-1.598, -4.612, 5.5], [1.597, -4.612, 5.5], [3.195, -7.379, 5.5], [-3.196, -7.379, 5.5], [-0.0, -7.379, 5.5], [2.361, -11.198, 17.675], [3.093, -7.566, 17.587], [-1.059, -12.256, 17.736], [5.869, -9.887, 17.722], [1.827, -14.69, 17.636], [9.309, -8.792, 17.747], [5.148, -13.41, 17.619], [1.068, -12.721, 20.499], [1.788, -9.146, 20.48], [-2.418, -13.912, 20.462], [4.465, -11.535, 20.503], [5.148, -7.914, 20.449], [7.878, -10.313, 20.536], [3.79, -15.032, 20.498], [-0.319, -14.271, 23.36], [0.366, -10.713, 23.36], [1.051, -7.155, 23.36], [3.105, -13.085, 23.36], [3.79, -9.527, 23.36], [6.529, -11.899, 23.36], [7.213, -8.341, 23.36], [2.42, -11.108, 26.22], [3.105, -7.55, 26.22], [-1.003, -12.294, 26.22], [5.844, -9.922, 26.22], [1.736, -14.666, 26.22], [9.268, -8.736, 26.22], [5.159, -13.48, 26.22]]}, "structure_relaxed_by_DFT": {"cell_angstrom": [[-4.793, -8.302, 0.0], [9.586, 0.0, 0.0], [0.0, 0.0, 31.72]], "elements": ["S", "S", "S", "S", "S", "S", "S", "S", "S", "Ti", "Ti", "Ti", "Ti", "Ti", "Ti", "Ti", "Ti", "Ti", "C", "C", "C", "C", "C", "C", "C", "C", "C", "Ti", "Ti", "Ti", "Ti", "Ti", "Ti", "Ti", "Ti", "Ti", "S", "S", "S", "S", "S", "S", "S", "S", "S", "Ti", "Ti", "Ti", "Ti", "Ti", "Ti", "Ti", "Ti", "Ti", "C", "C", "C", "C", "C", "C", "C", "C", "C", "Ti", "Ti", "Ti", "Ti", "Ti", "Ti", "Ti", "Ti", "Ti", "Pb", "Pb", "Pb", "Pb", "Pb", "Pb", "Pb", "Pb", "Pb", "Pb", "Pb", "Pb", "Pb", "Pb", "Pb", "Pb", "Pb", "Pb", "Pb", "Pb", "Pb", "Pb", "Pb", "Pb", "Pb", "Pb", "Pb", "Pb"], "positions_angstrom": [[7.986, -0.931, 14.921], [1.604, -0.926, 14.895], [4.79, -0.928, 14.89], [6.39, -3.691, 14.904], [-0.001, -3.694, 14.916], [3.194, -3.685, 14.892], [4.797, -6.456, 14.933], [-1.597, -6.458, 14.911], [1.593, -6.458, 14.927], [6.393, -1.85, 13.366], [0.002, -1.846, 13.371], [3.194, -1.845, 13.358], [4.791, -4.619, 13.371], [-1.596, -4.612, 13.37], [1.592, -4.616, 13.371], [3.197, -7.38, 13.366], [-3.198, -7.375, 13.37], [0.004, -7.381, 13.37], [9.585, -0.001, 12.167], [3.195, 0.003, 12.163], [6.392, 0.001, 12.166], [7.99, -2.769, 12.167], [1.594, -2.77, 12.164], [4.795, -2.771, 12.163], [6.391, -5.536, 12.166], [-0.0, -5.536, 12.167], [3.196, -5.537, 12.167], [7.988, -0.923, 11.068], [1.597, -0.922, 11.065], [4.793, -0.923, 11.064], [6.39, -3.691, 11.067], [-0.001, -3.69, 11.067], [3.195, -3.692, 11.066], [4.793, -6.459, 11.067], [-1.598, -6.459, 11.068], [1.598, -6.458, 11.067], [6.391, -1.845, 9.363], [0.0, -1.845, 9.363], [3.196, -1.845, 9.363], [4.793, -4.612, 9.363], [-1.598, -4.612, 9.363], [1.598, -4.612, 9.363], [3.196, -7.38, 9.363], [-3.195, -7.38, 9.363], [0.0, -7.38, 9.363], [7.989, -0.922, 7.686], [1.598, -0.922, 7.686], [4.793, -0.922, 7.686], [6.391, -3.69, 7.686], [0.0, -3.69, 7.686], [3.196, -3.69, 7.686], [4.793, -6.457, 7.686], [-1.598, -6.457, 7.686], [1.598, -6.457, 7.686], [4.793, -8.302, 6.503], [-1.598, -8.302, 6.503], [1.598, -8.302, 6.503], [7.989, -2.767, 6.503], [1.598, -2.767, 6.503], [4.793, -2.767, 6.503], [6.391, -5.534, 6.503], [0.0, -5.534, 6.503], [3.195, -5.534, 6.503], [6.39, -1.844, 5.5], [-0.0, -1.844, 5.5], [3.195, -1.844, 5.5], [4.793, -4.612, 5.5], [-1.598, -4.612, 5.5], [1.597, -4.612, 5.5], [3.195, -7.379, 5.5], [-3.196, -7.379, 5.5], [-0.0, -7.379, 5.5], [2.3, -11.276, 17.623], [3.076, -7.61, 17.291], [-1.143, -12.149, 17.651], [5.948, -9.827, 17.628], [1.932, -14.686, 17.541], [9.326, -8.833, 17.647], [5.126, -13.283, 17.583], [1.058, -12.729, 20.51], [1.812, -9.132, 20.487], [-2.41, -13.935, 20.464], [4.47, -11.517, 20.519], [5.135, -7.9, 20.451], [7.878, -10.282, 20.604], [3.797, -15.015, 20.503], [-0.318, -14.273, 23.183], [0.367, -10.715, 23.183], [1.052, -7.157, 23.183], [3.106, -13.087, 23.183], [3.791, -9.529, 23.183], [6.53, -11.901, 23.183], [7.214, -8.343, 23.183], [2.421, -11.11, 26.043], [3.106, -7.552, 26.043], [-1.003, -12.296, 26.043], [5.845, -9.924, 26.043], [1.736, -14.668, 26.043], [9.268, -8.738, 26.043], [5.16, -13.482, 26.043]]}, "work_of_adhesion_is_capped": "The calculated work to part is larger than the metal's own work of cohesion, so the work of adhesion is the latter. The work to part is the interface's, and a margin of under about 0.1 J/m² doesn't settle which would break first.", "run_times": ["search of a film's placings with PET-MAD (100 atoms): 26 s on 16 vCPUs (Intel Xeon).", "r²SCAN+rVV10 relaxation of a slab, 5 runs (28 to 100 atoms): 28 to 474 s each on 16 vCPUs (Intel Xeon)."]}